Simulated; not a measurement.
{"formula": "La21Mn8Sn7C12", "space_group": "Fm-3m", "property": "surface energy and work function", "of": {"face": "(1 0 0)", "terminations": ["half a plane of C, with 4 La at 0.38 Å beneath it as cut", "half a plane of C, with La5Sn5 at 1.85 Å beneath it as cut"]}, "method": {"name": "r²SCAN on a slab", "program": "dft", "known_error": "In our r²SCAN tests on four faces of Fe and Ni, work functions were 0.25 to 1.0 eV too low, and Fe's mean surface energy matched measurement; other magnets' are untested."}, "notes": ["The slab was started in the crystal's magnetic order, and no other was tried at the face.", "The surface stress is rough: in our test on one face of a metal, it went from 0.8 to 1.9 N/m with the mesh and the thickness.", "The moments are sizes, for each element's outermost atoms, however deep those lie. Each is within a sphere whose radius is about 0.4 of its atom's shortest bond, so a change in that bond at the face changes the value by that alone.", "The cut leaves half of one plane on each side, and a face that ends in a whole plane can have very different values.", "The cut breaks 14.4 La–La (3.85 to 4.02 Å), 12.3 La–Sn (3.39 to 3.95 Å), 2.9 La–C (2.67 to 2.77 Å), 2.9 La–Mn (3.25 Å) and 1.4 Mn–C (1.92 Å) bonds per nm², for the two new faces together.", "The slab's two sides differ, so its energy and stress are their means, and any pair of numbers is in the order of the terminations.", "The slab is bare and stoichiometric. A learned potential (PET-OMat) chose its cut and starting positions, from which r²SCAN relaxed it, with its middle held. A reconstruction may have been missed, and no other thickness was tried.", "The values leave out spin–orbit coupling.", "The remaining notes are on the crystal's structure and ground state.", "r²SCAN can give a metal moments that are too large, or that the real one lacks, and can choose the wrong order."], "caution": "Some of these results are doubtful; see the notes after them.", "structure": {"cell": {"a": 16.646}, "sites": [["La", "4a", 0, 0, 0], ["La", "32f", 0.1336, 0.1336, 0.1336], ["La", "48i", 0.5, 0.1678, 0.1678], ["Mn", "32f", 0.308, 0.308, 0.308], ["Sn", "4b", 0.5, 0.5, 0.5], ["Sn", "24e", 0.2092, 0, 0], ["C", "48g", 0.1109, 0.25, 0.25]], "relaxed_in": "r²SCAN", "starting_structure": "a measured one from the Crystallography Open Database", "slab": {"atoms": 96, "thickness_A": 16.6, "surface_cell": {"a": 11.77, "b": 11.77, "gamma": 90.0}}}, "values": {"mean_surface_energy_J_per_m2": 0.92, "work_function_eV": [2.77, 3.16], "mean_tensile_surface_stress_averaged_over_directions_N_per_m": 0.6, "outer_atoms_move_out_from_slab_middle_A": [{"C": -0.28}, {"C": -2.17}], "moment_within_spheres_of_topmost_atoms_μB": [{"Mn": {"least": 2.28, "greatest": 3.14}}, {"Mn": 2.37}], "their_moment_within_spheres_in_the_crystal_μB": [{"Mn": 2.17}, {"Mn": 2.17}]}, "ground_state": {"method": "r²SCAN", "program": "dft", "energy_above_hull_meV_per_atom": 0, "magnetic_order": "antiferromagnetic", "kind_of_order_is_decided_in_this_method": false}, "notes_on_the_results": {"notes": ["Relaxing forms new C–C bonds of 1.33 Å.", "It moves C atoms by up to 2.2 Å, so the values are of a face that has rearranged, and may no longer end as it was cut.", "Another cut of this face gives 0.91 J/m², as the mean of its two sides.", "The remaining notes are on the crystal's structure and ground state.", "The magnetic order is undecided, since the lowest states are too close to rank with confidence.", "Against the structure on which the magnetic orders were first compared, the lowest one's relaxation shifts atoms by up to 0.06 Å."]}, "run_times": {"this_property": ["The learned potential PET-OMat, first guess at the structure, which DFT may not use (48 atoms): 9 s on 4 vCPUs (AMD EPYC).", "The learned potential PET-OMat, screening and relaxations of candidate slabs, 3 runs (at most 96 atoms): from 43 s (1 face) to 2.2 min (3 faces) on 16 vCPUs (Intel Xeon), summing to 3.9 min.", "r²SCAN relaxation in a fixed cell, 3 runs (96 atoms, spin-polarised, cell with vacuum): from 17 min (16 k-points, 8 steps) to 19 min (12 k-points, 7 steps) on 32 vCPUs (Intel Xeon), summing to 53 min.", "r²SCAN relaxation in a fixed cell (96 atoms, 16 k-points, spin-polarised, cell with vacuum, 8 steps): 12 min on 16 vCPUs (Intel Xeon).", "r²SCAN single point, 4 runs (spin-polarised): from 10 min to 20 min (both of those: 96 atoms, 25 k-points, cell with vacuum) on 16 vCPUs (Intel Xeon), summing to 55 min.", "r²SCAN single point, 3 runs (spin-polarised): from 9.2 min (96 atoms, 20 k-points, cell with vacuum) to 12 min (48 atoms, 240 k-points) on 32 vCPUs (Intel Xeon), summing to 31 min.", "Together these used 64 vCPU-hours.", "These runs were for 4 cuts of its faces together."]}}